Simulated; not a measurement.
{"formula": "Cu8O7", "space_group": "I-4m2", "property": "shifts of the vibrations at Γ with pressure", "method": {"name": "harmonic modes at Γ, from force constants by displacements in r²SCAN, in cells with 2% less and more volume, with the shape and atoms relaxed, in the same magnetic order", "program": "The DFT code, with our own scripts for the modes and their slopes", "known_error": "In our only test on a metal, Sb, the slope was nearly twice the measured one, while in 14 insulators without moments, half of 62 measured slopes, all under 10 cm⁻¹ per GPa, were met within 0.4."}, "notes": ["A Grüneisen parameter is −d ln ν/d ln V, and a slope is that times the frequency over the bulk modulus, both at zero pressure and 0 K.", "In our tests, two codes' Grüneisen parameters differed by up to 0.15 for lines above 170 cm⁻¹, and mostly by up to 0.4 for those from 90 to 150, and none under 90 was compared. For a line near 90 cm⁻¹ that pressure softens fast, they were −5.9 and −4.4.", "In our tests on 20 non-magnetic metals in r²SCAN, 1.5 times the k-points along each axis changed the highest line's Grüneisen parameter by 3% or less in 18, and by 10 and 14% in the other two.", "The magnetic order lowers the symmetry, and so splits some lines. Their means are given.", "The k-points can move a metal's low modes far: in our tests a denser mesh raised one by half in one metal, and made a large imaginary one real in another.", "The remaining notes are on the crystal's structure and ground state.", "r²SCAN binds monovalent Cu in oxides too weakly against divalent Cu and the metal, by about 0.1 eV for each Cu atom in our test against measurement. So it makes Cu₂O unstable against CuO and Cu, though the real one is stable.", "Without a U, r²SCAN can turn an insulating oxide or halide with moments into a metal.", "r²SCAN can give a metal moments that are too large, or that the real one lacks, and can choose the wrong order."], "caution": "Some of these results are doubtful; see the notes after them.", "values": {"highest_mode_slope_cm-1_per_GPa": 5.7, "highest_mode_gruneisen_parameter": 1.06, "least_gruneisen_parameter_of_modes_from_50_cm-1": -0.5, "modes": [{"frequency_cm-1": 57, "symmetry": "E", "allowed_in": "Raman and infrared", "gruneisen_parameter": -0.4, "slope_cm-1_per_GPa": -0.2, "kinetic_energy_and_motion": "Cu 77%, O 23%"}, {"frequency_cm-1": 115, "symmetry": "A2", "allowed_in": "neither Raman nor infrared", "gruneisen_parameter": 0.1, "slope_cm-1_per_GPa": 0.1, "kinetic_energy_and_motion": "Cu 100%"}, {"frequency_cm-1": 117, "symmetry": "E", "allowed_in": "Raman and infrared", "gruneisen_parameter": 1.1, "slope_cm-1_per_GPa": 1.1, "kinetic_energy_and_motion": "Cu 95%"}, {"frequency_cm-1": 117, "symmetry": "B1", "allowed_in": "Raman", "gruneisen_parameter": -0.3, "slope_cm-1_per_GPa": -0.3, "kinetic_energy_and_motion": "Cu 100%"}, {"frequency_cm-1": 134, "symmetry": "A2", "allowed_in": "neither Raman nor infrared", "gruneisen_parameter": -0.5, "slope_cm-1_per_GPa": -0.5, "kinetic_energy_and_motion": "Cu 100%"}, {"frequency_cm-1": 135, "symmetry": "E", "allowed_in": "Raman and infrared", "gruneisen_parameter": 0.1, "slope_cm-1_per_GPa": 0.1, "kinetic_energy_and_motion": "Cu 89%"}, {"frequency_cm-1": 146, "symmetry": "A1", "allowed_in": "Raman", "gruneisen_parameter": 0.4, "slope_cm-1_per_GPa": 0.5, "kinetic_energy_and_motion": "Cu 88%"}, {"frequency_cm-1": 156, "symmetry": "B1", "allowed_in": "Raman", "gruneisen_parameter": 0.1, "slope_cm-1_per_GPa": 0.1, "kinetic_energy_and_motion": "Cu 100%"}, {"frequency_cm-1": 156, "symmetry": "B2", "allowed_in": "Raman and infrared", "gruneisen_parameter": 0.2, "slope_cm-1_per_GPa": 0.3, "kinetic_energy_and_motion": "Cu 93%"}, {"frequency_cm-1": 174, "symmetry": "E", "allowed_in": "Raman and infrared", "gruneisen_parameter": 0.11, "slope_cm-1_per_GPa": 0.1, "kinetic_energy_and_motion": "Cu 91%"}, {"frequency_cm-1": 209, "symmetry": "E", "allowed_in": "Raman and infrared", "gruneisen_parameter": 0.63, "slope_cm-1_per_GPa": 1.1, "kinetic_energy_and_motion": "Cu 91%"}, {"frequency_cm-1": 219, "symmetry": "A1", "allowed_in": "Raman", "gruneisen_parameter": 0.54, "slope_cm-1_per_GPa": 0.9, "kinetic_energy_and_motion": "Cu 97%"}, {"frequency_cm-1": 225, "symmetry": "B2", "allowed_in": "Raman and infrared", "gruneisen_parameter": 0.49, "slope_cm-1_per_GPa": 0.9, "kinetic_energy_and_motion": "Cu 88%"}, {"frequency_cm-1": 317, "symmetry": "E", "allowed_in": "Raman and infrared", "gruneisen_parameter": 0.87, "slope_cm-1_per_GPa": 2.2, "kinetic_energy_and_motion": "O 90%; stretches Cu–O"}, {"frequency_cm-1": 320, "symmetry": "A1", "allowed_in": "Raman", "gruneisen_parameter": 1.38, "slope_cm-1_per_GPa": 3.5, "kinetic_energy_and_motion": "Cu 98%"}, {"frequency_cm-1": 327, "symmetry": "E", "allowed_in": "Raman and infrared", "gruneisen_parameter": 1.31, "slope_cm-1_per_GPa": 3.4, "kinetic_energy_and_motion": "O 97%; stretches Cu–O"}, {"frequency_cm-1": 327, "symmetry": "B2", "allowed_in": "Raman and infrared", "gruneisen_parameter": 1.42, "slope_cm-1_per_GPa": 3.7, "kinetic_energy_and_motion": "Cu 96%"}, {"frequency_cm-1": 351, "symmetry": "A1", "allowed_in": "Raman", "gruneisen_parameter": 1.32, "slope_cm-1_per_GPa": 3.7, "kinetic_energy_and_motion": "Cu 100%"}, {"frequency_cm-1": 390, "symmetry": "B2", "allowed_in": "Raman and infrared", "gruneisen_parameter": 0.9, "slope_cm-1_per_GPa": 2.8, "kinetic_energy_and_motion": "O 93%; stretches Cu–O"}, {"frequency_cm-1": 444, "symmetry": "E", "allowed_in": "Raman and infrared", "gruneisen_parameter": 1.4, "slope_cm-1_per_GPa": 4.9, "kinetic_energy_and_motion": "O 94%; stretches Cu–O"}, {"frequency_cm-1": 461, "symmetry": "E", "allowed_in": "Raman and infrared", "gruneisen_parameter": 1.43, "slope_cm-1_per_GPa": 5.2, "kinetic_energy_and_motion": "O 93%; stretches Cu–O"}, {"frequency_cm-1": 477, "symmetry": "B2", "allowed_in": "Raman and infrared", "gruneisen_parameter": 0.98, "slope_cm-1_per_GPa": 3.7, "kinetic_energy_and_motion": "O 95%; stretches Cu–O"}, {"frequency_cm-1": 485, "symmetry": "E", "allowed_in": "Raman and infrared", "gruneisen_parameter": 1.39, "slope_cm-1_per_GPa": 5.3, "kinetic_energy_and_motion": "O 86%; stretches Cu–O"}, {"frequency_cm-1": 523, "symmetry": "A1", "allowed_in": "Raman", "gruneisen_parameter": 1.57, "slope_cm-1_per_GPa": 6.5, "kinetic_energy_and_motion": "O 96%; stretches Cu–O"}, {"frequency_cm-1": 528, "symmetry": "E", "allowed_in": "Raman and infrared", "gruneisen_parameter": 1.35, "slope_cm-1_per_GPa": 5.7, "kinetic_energy_and_motion": "O 83%, Cu 17%; stretches Cu–O"}, {"frequency_cm-1": 572, "symmetry": "E", "allowed_in": "Raman and infrared", "gruneisen_parameter": 1.02, "slope_cm-1_per_GPa": 4.6, "kinetic_energy_and_motion": "O 81%, Cu 19%; stretches Cu–O"}, {"frequency_cm-1": 588, "symmetry": "B2", "allowed_in": "Raman and infrared", "gruneisen_parameter": 1.44, "slope_cm-1_per_GPa": 6.7, "kinetic_energy_and_motion": "O 83%, Cu 17%; stretches Cu–O"}, {"frequency_cm-1": 599, "symmetry": "B2", "allowed_in": "Raman and infrared", "gruneisen_parameter": 1.31, "slope_cm-1_per_GPa": 6.2, "kinetic_energy_and_motion": "O 94%; stretches Cu–O"}, {"frequency_cm-1": 607, "symmetry": "A1", "allowed_in": "Raman", "gruneisen_parameter": 1.4, "slope_cm-1_per_GPa": 6.7, "kinetic_energy_and_motion": "O 87%; stretches Cu–O"}, {"frequency_cm-1": 676, "symmetry": "B2", "allowed_in": "Raman and infrared", "gruneisen_parameter": 1.06, "slope_cm-1_per_GPa": 5.7, "kinetic_energy_and_motion": "O 93%; stretches Cu–O"}], "bulk_modulus_GPa": 126, "percent_change_of_axes_for_1_percent_of_volume": {"a": 0.43, "c": 0.14}}, "structure": {"cell": {"a": 5.758, "c": 10.097}, "sites": [["Cu", "8i", 0.2537, 0, 0.134], ["Cu", "8i", 0.2534, 0, 0.6211], ["O", "2a", 0, 0, 0], ["O", "2b", 0, 0, 0.5], ["O", "2c", 0, 0.5, 0.25], ["O", "4e", 0, 0, 0.2527], ["O", "4f", 0, 0.5, 0.5145]], "relaxed_in": "r²SCAN", "starting_structure": "a calculated one from the Alexandria database"}, "ground_state": {"method": "r²SCAN", "program": "dft", "energy_above_hull_meV_per_atom": 86, "magnetic_order": "ferrimagnetic", "kind_of_order_is_decided_in_this_method": false}, "notes_on_the_results": {"notes": ["If it's really a metal, free electrons largely hide the infrared lines.", "A separate calculation of its harmonic spectrum, by frozen waves, found no imaginary mode at its own wavevectors.", "The remaining notes are on the crystal's structure and ground state.", "Another structure of this formula, one from the Materials Project in space group Cm, lies 10 meV per atom below the crystal.", "The magnetic order is undecided, since the lowest states are too close to rank with confidence.", "In its magnetic order, a distortion strains the crystal by up to 2.1% and shifts atoms by up to 0.06 Å, which is averaged out in the structure that is given."]}, "run_times": {"this_property": ["r²SCAN relaxation in a fixed cell, 7 runs (15 atoms, 567 k-points, spin-polarised): from 1.7 min (3 steps) to 4.7 min (4 steps) on 16 vCPUs, summing to 19 min.", "r²SCAN finite-difference Γ-point phonons with their ground state, 3 runs (15 atoms, 567 k-points, spin-polarised): 2.2 to 3.0 h each on 16 vCPUs (Intel Xeon), summing to 7.6 h.", "Together these used 127 vCPU-hours."]}}